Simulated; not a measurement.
{"material": "amorphous Al₀.₆Hf₀.₄O₁.₂₄N₀.₃₁ on GaN", "family": "amorphous insulators on GaN and silicon carbide", "design": {"channel": "GaN", "host": "Al", "guest": "Hf", "share": 0.4, "nitrogen": 0.2}, "what": "one periodic stack of amorphous Al₀.₆Hf₀.₄O₁.₂₄N₀.₃₁ and GaN(0001), with two interfaces", "formula": "Al28Ga120Hf19H18N136O65", "method": "Quenched from the melt with the learned potential PET-MAD, and partly relaxed in r²SCAN with the channel's inner planes held. The barriers use this stack's line-up, HSE06 edges for the channel, and dielectric-dependent PBE0 edges for the vibrating glass. The channel is two mirrored halves, whose backs are capped with hydrogen and face each other across a gap.", "check_against_measurements": {"summary": "Barriers for holes were compared with 18 photoemission values from three groups, mostly of simple oxides on GaN. A change of insulator within one group's values was 0.63 eV off, against 1.03 eV for predicting no change, but among the metal oxides alone it was hardly better than predicting no change. Barriers for electrons failed the same check (1.6 eV off, no better than no change), and oxynitrides, the interface's own dipole and the other properties are unchecked.", "properties": {"barrier for holes": {"bar": "missed, with an error in a change of 0.63 eV, where 0.5 was allowed and predicting no change gives 1.03", "least_change_taken_as_resolved": "0.65 eV"}}, "failed": {"barrier for electrons": "an error in a change of 1.63 eV, against a bar of 0.50 and 1.60 for predicting no change"}}, "known_limit": "Against 12 measured cases on GaN and SiC, ten of this method's conduction edges were within about 0.8 eV, as often high as low. MgO's was about 3 eV too low, and that of an oxide of Al and Ti 1.5 eV too high. So a change in the barrier for electrons between insulators was no better than predicting none.", "caveats": ["By our own rule, a cell is partly crystallised if its cations' strongest Bragg peak is over half a perfect crystal's. Glassy ones have 0.15 to 0.4 of it, and some lie between.", "The hybrid's gaps of these glasses can miss those of real films by about 2 eV either way. Silica's is 9.9 eV against a measured 8.9 (Afanas'ev and Stesmans, 2000), and MgO's barriers on GaN are 2.3 eV for holes and 0.1 for electrons, against a measured 1.2 and 2.8 (Supardan and colleagues, 2019)."], "against_photoemission": "This very pair wasn't compared. In the check's Al₂O₃ on GaN, the insulator's conduction edge over the channel's valence edge is 0.13 eV above the median of 3 series of measurements (whose values span 0.8 eV), and the barrier for holes is within 0.1 eV of the median of 2 series of measurements (whose values span 0.8 eV). In the check's Al₀.₆₄Ti₀.₃₆O₁.₆₈ on GaN, the insulator's conduction edge over the channel's valence edge is 1.55 eV above one group's measured value, and the barrier for holes is 0.66 eV above one group's measured value. Nitrogen moves the valence edge, and this design may miss by another amount.", "quench_ps": 13.8, "partly_crystallised": false, "strongest_bragg_peak_of_the_cations": 0.256, "barriers_ev": {"electrons": 2.23, "holes": 0.12}, "r2scan_gap_at_one_k_point_ev": 1.257, "largest_force_left_ev_angstrom": 0.052, "structure_from_learned_potential": {"lattice_angstrom": [[9.567, 5.524, 0.0], [-9.567, 5.524, 0.0], [0.0, 0.0, 45.936]], "sites_fractional": [["Ga", 0.0003, 0.5017, 0.6139], ["Ga", 0.1678, 0.8283, 0.61], ["Ga", 0.9935, 0.9893, 0.6131], ["Ga", 0.1625, 0.3237, 0.6122], ["Ga", 0.3273, 0.6565, 0.609], ["Ga", 0.333, 0.1635, 0.6086], ["Ga", 0.5011, 0.4914, 0.6088], ["Ga", 0.6637, 0.828, 0.6108], ["Ga", 0.5035, 0.9964, 0.6073], ["Ga", 0.6707, 0.3258, 0.6117], ["Ga", 0.834, 0.6616, 0.6102], ["Ga", 0.8357, 0.1649, 0.6074], ["N", 0.1646, 0.6621, 0.5965], ["N", 0.3338, 0.9958, 0.5962], ["N", 0.1615, 0.1567, 0.5974], ["N", 0.3323, 0.4912, 0.5972], ["N", 0.4965, 0.8242, 0.5967], ["N", 0.503, 0.3274, 0.5959], ["N", 0.6653, 0.6625, 0.5971], ["N", 0.8305, 0.9928, 0.5966], ["N", 0.6683, 0.1618, 0.5951], ["N", 0.8339, 0.4953, 0.5973], ["N", 0.0021, 0.8304, 0.5974], ["N", 0.0033, 0.3371, 0.5973], ["Ga", 0.1654, 0.6655, 0.5541], ["Ga", 0.3329, 0.9993, 0.5537], ["Ga", 0.1652, 0.1652, 0.5546], ["Ga", 0.3328, 0.4981, 0.5542], ["Ga", 0.4999, 0.8317, 0.5538], ["Ga", 0.501, 0.3326, 0.5538], ["Ga", 0.6667, 0.6664, 0.5542], ["Ga", 0.8333, 0.9987, 0.5541], ["Ga", 0.6672, 0.1671, 0.5532], ["Ga", 0.8339, 0.4991, 0.5548], ["Ga", 0.0005, 0.8338, 0.5546], ["Ga", 0.0015, 0.3356, 0.5546], ["N", 0.0, 0.5, 0.5403], ["N", 0.1667, 0.8333, 0.5403], ["N", 0.0, 0.0, 0.5403], ["N", 0.1667, 0.3333, 0.5403], ["N", 0.3333, 0.6667, 0.5403], ["N", 0.3333, 0.1667, 0.5403], ["N", 0.5, 0.5, 0.5403], ["N", 0.6667, 0.8333, 0.5403], ["N", 0.5, 0.0, 0.5403], ["N", 0.6667, 0.3333, 0.5403], ["N", 0.8333, 0.6667, 0.5403], ["N", 0.8333, 0.1667, 0.5403], ["Ga", 0.0, 0.5, 0.4977], ["Ga", 0.1667, 0.8333, 0.4977], ["Ga", 0.0, 0.0, 0.4977], ["Ga", 0.1667, 0.3333, 0.4977], ["Ga", 0.3333, 0.6667, 0.4977], ["Ga", 0.3333, 0.1667, 0.4977], ["Ga", 0.5, 0.5, 0.4977], ["Ga", 0.6667, 0.8333, 0.4977], ["Ga", 0.5, 0.0, 0.4977], ["Ga", 0.6667, 0.3333, 0.4977], ["Ga", 0.8333, 0.6667, 0.4977], ["Ga", 0.8333, 0.1667, 0.4977], ["N", 0.1667, 0.6667, 0.4838], ["N", 0.3333, 1.0, 0.4838], ["N", 0.1667, 0.1667, 0.4838], ["N", 0.3333, 0.5, 0.4838], ["N", 0.5, 0.8333, 0.4838], ["N", 0.5, 0.3333, 0.4838], ["N", 0.6667, 0.6667, 0.4838], ["N", 0.8333, 1.0, 0.4838], ["N", 0.6667, 0.1667, 0.4838], ["N", 0.8333, 0.5, 0.4838], ["N", 0.0, 0.8333, 0.4838], ["N", 1.0, 0.3333, 0.4838], ["Ga", 0.1667, 0.6667, 0.4412], ["Ga", 0.3333, 1.0, 0.4412], ["Ga", 0.1667, 0.1667, 0.4412], ["Ga", 0.3333, 0.5, 0.4412], ["Ga", 0.5, 0.8333, 0.4412], ["Ga", 0.5, 0.3333, 0.4412], ["Ga", 0.6667, 0.6667, 0.4412], ["Ga", 0.8333, 1.0, 0.4412], ["Ga", 0.6667, 0.1667, 0.4412], ["Ga", 0.8333, 0.5, 0.4412], ["Ga", 0.0, 0.8333, 0.4412], ["Ga", 1.0, 0.3333, 0.4412], ["N", 0.0, 0.5, 0.4272], ["N", 0.1667, 0.8333, 0.4272], ["N", 0.0, 0.0, 0.4272], ["N", 0.1667, 0.3333, 0.4272], ["N", 0.3333, 0.6667, 0.4272], ["N", 0.3333, 0.1667, 0.4272], ["N", 0.5, 0.5, 0.4272], ["N", 0.6667, 0.8333, 0.4272], ["N", 0.5, 0.0, 0.4272], ["N", 0.6667, 0.3333, 0.4272], ["N", 0.8333, 0.6667, 0.4272], ["N", 0.8333, 0.1667, 0.4272], ["Ga", 0.0, 0.5, 0.3846], ["Ga", 0.1667, 0.8333, 0.3846], ["Ga", 0.0, 0.0, 0.3846], ["Ga", 0.1667, 0.3333, 0.3846], ["Ga", 0.3333, 0.6667, 0.3846], ["Ga", 0.3333, 0.1667, 0.3846], ["Ga", 0.5, 0.5, 0.3846], ["Ga", 0.6667, 0.8333, 0.3846], ["Ga", 0.5, 0.0, 0.3846], ["Ga", 0.6667, 0.3333, 0.3846], ["Ga", 0.8333, 0.6667, 0.3846], ["Ga", 0.8333, 0.1667, 0.3846], ["N", 0.1667, 0.6667, 0.3707], ["N", 0.3333, 1.0, 0.3707], ["N", 0.1667, 0.1667, 0.3707], ["N", 0.3333, 0.5, 0.3707], ["N", 0.5, 0.8333, 0.3707], ["N", 0.5, 0.3333, 0.3707], ["N", 0.6667, 0.6667, 0.3707], ["N", 0.8333, 1.0, 0.3707], ["N", 0.6667, 0.1667, 0.3707], ["N", 0.8333, 0.5, 0.3707], ["N", 0.0, 0.8333, 0.3707], ["N", 1.0, 0.3333, 0.3707], ["H", 0.3333, 1.0, 0.3485], ["H", 0.1667, 0.1667, 0.3485], ["H", 0.3333, 0.5, 0.3485], ["H", 0.5, 0.8333, 0.3485], ["H", 0.6667, 0.6667, 0.3485], ["H", 0.6667, 0.1667, 0.3485], ["H", 0.8333, 0.5, 0.3485], ["H", 0.0, 0.8333, 0.3485], ["H", 1.0, 0.3333, 0.3485], ["Ga", 0.0059, 0.5015, 0.002], ["Ga", 0.1662, 0.8363, 0.9941], ["Ga", 0.0006, 0.9999, 0.0019], ["Ga", 0.1727, 0.3383, 0.9996], ["Ga", 0.3335, 0.6713, 0.0011], ["Ga", 0.3373, 0.1721, 0.9986], ["Ga", 0.5004, 0.5089, 0.0026], ["Ga", 0.6689, 0.8388, 0.0016], ["Ga", 0.505, 0.0055, 0.0006], ["Ga", 0.6724, 0.3358, 0.0038], ["Ga", 0.8246, 0.6546, 0.9973], ["Ga", 0.839, 0.1707, 0.0027], ["N", 0.1693, 0.676, 0.0133], ["N", 0.3339, 0.0024, 0.0116], ["N", 0.1699, 0.1678, 0.0135], ["N", 0.3333, 0.5057, 0.0152], ["N", 0.5011, 0.8376, 0.0146], ["N", 0.5025, 0.3388, 0.014], ["N", 0.6709, 0.6726, 0.0141], ["N", 0.8365, 0.003, 0.0153], ["N", 0.6704, 0.167, 0.0156], ["N", 0.8389, 0.501, 0.0152], ["N", 0.9963, 0.8272, 0.0113], ["N", 0.0056, 0.3336, 0.0152], ["Ga", 0.1674, 0.6692, 0.056], ["Ga", 0.3323, 0.9996, 0.0553], ["Ga", 0.1675, 0.1673, 0.0563], ["Ga", 0.3327, 0.5006, 0.0572], ["Ga", 0.5, 0.8338, 0.0569], ["Ga", 0.4994, 0.3334, 0.0568], ["Ga", 0.6684, 0.6679, 0.0567], ["Ga", 0.8339, 0.0003, 0.0574], ["Ga", 0.6669, 0.166, 0.0576], ["Ga", 0.8347, 0.5011, 0.0572], ["Ga", 0.9998, 0.8312, 0.0551], ["Ga", 0.0012, 0.3335, 0.0572], ["N", 0.0, 0.5, 0.0705], ["N", 0.1667, 0.8333, 0.0705], ["N", 0.0, 0.0, 0.0705], ["N", 0.1667, 0.3333, 0.0705], ["N", 0.3333, 0.6667, 0.0705], ["N", 0.3333, 0.1667, 0.0705], ["N", 0.5, 0.5, 0.0705], ["N", 0.6667, 0.8333, 0.0705], ["N", 0.5, 0.0, 0.0705], ["N", 0.6667, 0.3333, 0.0705], ["N", 0.8333, 0.6667, 0.0705], ["N", 0.8333, 0.1667, 0.0705], ["Ga", 0.0, 0.5, 0.1131], ["Ga", 0.1667, 0.8333, 0.1131], ["Ga", 0.0, 0.0, 0.1131], ["Ga", 0.1667, 0.3333, 0.1131], ["Ga", 0.3333, 0.6667, 0.1131], ["Ga", 0.3333, 0.1667, 0.1131], ["Ga", 0.5, 0.5, 0.1131], ["Ga", 0.6667, 0.8333, 0.1131], ["Ga", 0.5, 0.0, 0.1131], ["Ga", 0.6667, 0.3333, 0.1131], ["Ga", 0.8333, 0.6667, 0.1131], ["Ga", 0.8333, 0.1667, 0.1131], ["N", 0.1667, 0.6667, 0.127], ["N", 0.3333, 1.0, 0.127], ["N", 0.1667, 0.1667, 0.127], ["N", 0.3333, 0.5, 0.127], ["N", 0.5, 0.8333, 0.127], ["N", 0.5, 0.3333, 0.127], ["N", 0.6667, 0.6667, 0.127], ["N", 0.8333, 1.0, 0.127], ["N", 0.6667, 0.1667, 0.127], ["N", 0.8333, 0.5, 0.127], ["N", 0.0, 0.8333, 0.127], ["N", 1.0, 0.3333, 0.127], ["Ga", 0.1667, 0.6667, 0.1696], ["Ga", 0.3333, 1.0, 0.1696], ["Ga", 0.1667, 0.1667, 0.1696], ["Ga", 0.3333, 0.5, 0.1696], ["Ga", 0.5, 0.8333, 0.1696], ["Ga", 0.5, 0.3333, 0.1696], ["Ga", 0.6667, 0.6667, 0.1696], ["Ga", 0.8333, 1.0, 0.1696], ["Ga", 0.6667, 0.1667, 0.1696], ["Ga", 0.8333, 0.5, 0.1696], ["Ga", 0.0, 0.8333, 0.1696], ["Ga", 1.0, 0.3333, 0.1696], ["N", 0.0, 0.5, 0.1835], ["N", 0.1667, 0.8333, 0.1835], ["N", 0.0, 0.0, 0.1835], ["N", 0.1667, 0.3333, 0.1835], ["N", 0.3333, 0.6667, 0.1835], ["N", 0.3333, 0.1667, 0.1835], ["N", 0.5, 0.5, 0.1835], ["N", 0.6667, 0.8333, 0.1835], ["N", 0.5, 0.0, 0.1835], ["N", 0.6667, 0.3333, 0.1835], ["N", 0.8333, 0.6667, 0.1835], ["N", 0.8333, 0.1667, 0.1835], ["Ga", 0.0, 0.5, 0.2262], ["Ga", 0.1667, 0.8333, 0.2262], ["Ga", 0.0, 0.0, 0.2262], ["Ga", 0.1667, 0.3333, 0.2262], ["Ga", 0.3333, 0.6667, 0.2262], ["Ga", 0.3333, 0.1667, 0.2262], ["Ga", 0.5, 0.5, 0.2262], ["Ga", 0.6667, 0.8333, 0.2262], ["Ga", 0.5, 0.0, 0.2262], ["Ga", 0.6667, 0.3333, 0.2262], ["Ga", 0.8333, 0.6667, 0.2262], ["Ga", 0.8333, 0.1667, 0.2262], ["N", 0.1667, 0.6667, 0.2401], ["N", 0.3333, 1.0, 0.2401], ["N", 0.1667, 0.1667, 0.2401], ["N", 0.3333, 0.5, 0.2401], ["N", 0.5, 0.8333, 0.2401], ["N", 0.5, 0.3333, 0.2401], ["N", 0.6667, 0.6667, 0.2401], ["N", 0.8333, 1.0, 0.2401], ["N", 0.6667, 0.1667, 0.2401], ["N", 0.8333, 0.5, 0.2401], ["N", 0.0, 0.8333, 0.2401], ["N", 1.0, 0.3333, 0.2401], ["H", 0.3333, 1.0, 0.2623], ["H", 0.1667, 0.1667, 0.2623], ["H", 0.3333, 0.5, 0.2623], ["H", 0.5, 0.8333, 0.2623], ["H", 0.6667, 0.6667, 0.2623], ["H", 0.6667, 0.1667, 0.2623], ["H", 0.8333, 0.5, 0.2623], ["H", 0.0, 0.8333, 0.2623], ["H", 1.0, 0.3333, 0.2623], ["Al", 0.6953, 0.3948, 0.82], ["O", 0.1208, 0.8142, 0.8291], ["O", 0.4882, 0.1089, 0.746], ["Al", 0.0336, 0.906, 0.9363], ["O", 0.0328, 0.2305, 0.7515], ["O", 0.5113, 0.3247, 0.7018], ["N", 0.5954, 0.0407, 0.8049], ["O", 0.5011, 0.9857, 0.6483], ["O", 0.8977, 0.1833, 0.862], ["Hf", 0.8088, 0.0469, 0.7315], ["O", 0.6738, 0.8823, 0.9622], ["O", 0.0875, 0.6535, 0.7039], ["Hf", 0.421, 0.2966, 0.7954], ["Al", 0.9552, 0.8854, 0.8259], ["Hf", 0.6473, 0.6779, 0.8283], ["Al", 0.0492, 0.3015, 0.8384], ["O", 0.9677, 0.549, 0.9168], ["N", 0.6645, 0.3049, 0.6521], ["O", 0.5857, 0.6351, 0.699], ["Al", 0.6731, 0.3114, 0.8909], ["Al", 0.0332, 0.1243, 0.785], ["Hf", 0.2112, 0.9059, 0.7905], ["Hf", 0.7729, 0.7647, 0.6777], ["N", 0.7824, 0.2508, 0.911], ["O", 0.838, 0.7134, 0.8145], ["O", 0.6527, 0.299, 0.9644], ["Hf", 0.4417, 0.9162, 0.7264], ["O", 0.0735, 0.2461, 0.916], ["O", 0.2112, 0.8386, 0.6506], ["O", 0.6901, 0.4651, 0.9082], ["O", 0.569, 0.4631, 0.82], ["O", 0.3724, 0.71, 0.8602], ["N", 0.1573, 0.3019, 0.6532], ["Al", 0.1557, 0.8934, 0.865], ["O", 0.332, 0.0188, 0.8725], ["O", 0.9263, 0.1528, 0.6992], ["N", 0.0163, 0.7637, 0.7629], ["Hf", 0.3814, 0.5509, 0.9314], ["O", 0.0738, 0.9957, 0.7999], ["Al", 0.5435, 0.8818, 0.672], ["O", 0.3192, 0.8018, 0.806], ["N", 0.8764, 0.7748, 0.9187], ["O", 0.9545, 0.9823, 0.6532], ["O", 0.5347, 0.0177, 0.9589], ["O", 0.02, 0.5555, 0.6537], ["O", 0.8487, 0.8716, 0.7151], ["O", 0.2678, 0.8172, 0.7513], ["Al", 0.8901, 0.8221, 0.7494], ["O", 0.5317, 0.7303, 0.8066], ["Hf", 0.2046, 0.6749, 0.842], ["Al", 0.991, 0.1516, 0.6649], ["O", 0.8077, 0.9124, 0.8276], ["Al", 0.4846, 0.8313, 0.885], ["N", 0.6405, 0.0099, 0.7012], ["Hf", 0.18, 0.7035, 0.9236], ["N", 0.1653, 0.061, 0.9137], ["O", 0.1997, 0.5312, 0.9149], ["O", 0.4796, 0.4495, 0.6498], ["Hf", 0.4927, 0.0835, 0.8413], ["O", 0.8355, 0.1692, 0.9605], ["O", 0.371, 0.0255, 0.6982], ["N", 0.6418, 0.2806, 0.8518], ["Hf", 0.3215, 0.4698, 0.6691], ["Hf", 0.9992, 0.3785, 0.9287], ["O", 0.8856, 0.9706, 0.7648], ["O", 0.3834, 0.3779, 0.917], ["Al", 0.4927, 0.8512, 0.7927], ["O", 0.3523, 0.1972, 0.9575], ["O", 0.8362, 0.68, 0.6493], ["Al", 0.2235, 0.2374, 0.9345], ["Hf", 0.3411, 0.0329, 0.9207], ["Al", 0.5152, 0.3164, 0.6629], ["Al", 0.0973, 0.6658, 0.7436], ["N", 0.5386, 0.7393, 0.914], ["N", 0.1593, 0.8488, 0.9516], ["O", 0.5024, 0.5225, 0.9623], ["O", 0.3594, 0.6953, 0.9606], ["O", 0.2095, 0.3543, 0.9605], ["N", 0.9488, 0.2175, 0.8047], ["Hf", 0.5525, 0.3876, 0.9421], ["Al", 0.871, 0.63, 0.7851], ["O", 0.6127, 0.3022, 0.7869], ["O", 0.2931, 0.6193, 0.6496], ["O", 0.0389, 0.487, 0.9641], ["O", 0.9807, 0.0026, 0.9613], ["O", 0.2866, 0.4501, 0.7103], ["Hf", 0.7659, 0.062, 0.8275], ["Al", 0.9547, 0.3246, 0.7702], ["O", 0.6403, 0.8168, 0.6527], ["O", 0.6747, 0.7074, 0.8688], ["O", 0.02, 0.93, 0.8617], ["O", 0.8582, 0.4911, 0.8045], ["Al", 0.7311, 0.7922, 0.9027], ["N", 0.3623, 0.0963, 0.8072], ["Al", 0.9168, 0.5394, 0.6867], ["O", 0.7647, 0.566, 0.9612], ["Al", 0.6197, 0.1568, 0.7734], ["O", 0.1439, 0.7414, 0.8807], ["O", 0.7446, 0.641, 0.7589], ["O", 0.454, 0.391, 0.7542], ["Al", 0.5058, 0.8479, 0.9432], ["O", 0.5249, 0.2063, 0.9152], ["O", 0.7812, 0.196, 0.7558], ["Al", 0.4025, 0.165, 0.7211], ["Hf", 0.6219, 0.5202, 0.7251], ["Hf", 0.2391, 0.3115, 0.7417], ["O", 0.3758, 0.7846, 0.6904], ["O", 0.0432, 0.5001, 0.7592], ["Al", 0.7627, 0.1024, 0.8889], ["O", 0.1459, 0.2314, 0.8534], ["N", 0.8224, 0.9921, 0.9066], ["O", 0.3638, 0.1568, 0.6491], ["O", 0.801, 0.5954, 0.7014], ["Al", 0.3538, 0.0002, 0.6613], ["Al", 0.6801, 0.1792, 0.9451], ["Al", 0.8359, 0.0116, 0.9462], ["O", 0.1046, 0.4765, 0.8396], ["Al", 0.844, 0.6019, 0.9257], ["O", 0.8533, 0.1732, 0.6474], ["Al", 0.196, 0.6889, 0.6711], ["Hf", 0.7447, 0.2076, 0.678], ["N", 0.6095, 0.9985, 0.8654], ["Hf", 0.0367, 0.101, 0.8845], ["O", 0.8495, 0.3718, 0.7007], ["O", 0.2412, 0.1473, 0.7291], ["O", 0.227, 0.2665, 0.786], ["O", 0.5582, 0.8906, 0.756], ["N", 0.3852, 0.8692, 0.9144]]}, "structure_after_r2scan": {"lattice_angstrom": [[9.567, 5.524, 0.0], [-9.567, 5.524, 0.0], [0.0, 0.0, 45.936]], "sites_fractional": [["Ga", 0.9988, 0.5036, 0.6139], ["Ga", 0.1664, 0.8304, 0.6101], ["Ga", 0.9923, 0.9919, 0.6134], ["Ga", 0.1622, 0.3262, 0.6128], ["Ga", 0.3258, 0.6586, 0.6093], ["Ga", 0.3322, 0.1656, 0.6086], ["Ga", 0.5, 0.4935, 0.609], ["Ga", 0.662, 0.8301, 0.611], ["Ga", 0.5016, 0.9979, 0.6074], ["Ga", 0.6691, 0.3273, 0.6119], ["Ga", 0.8326, 0.6636, 0.6105], ["Ga", 0.8348, 0.1669, 0.6074], ["N", 0.1635, 0.6642, 0.5964], ["N", 0.3327, 0.9977, 0.596], ["N", 0.1607, 0.1589, 0.5975], ["N", 0.3315, 0.4937, 0.5972], ["N", 0.4949, 0.8259, 0.5966], ["N", 0.5019, 0.3296, 0.5958], ["N", 0.6642, 0.6647, 0.5971], ["N", 0.8293, 0.9944, 0.5966], ["N", 0.6671, 0.163, 0.5951], ["N", 0.8328, 0.4974, 0.5973], ["N", 0.0008, 0.8326, 0.5975], ["N", 0.0028, 0.3391, 0.5972], ["Ga", 0.1653, 0.6658, 0.5542], ["Ga", 0.3328, 0.9996, 0.5537], ["Ga", 0.165, 0.1655, 0.5549], ["Ga", 0.3326, 0.4984, 0.5545], ["Ga", 0.4997, 0.8319, 0.5539], ["Ga", 0.501, 0.3329, 0.5539], ["Ga", 0.6666, 0.6666, 0.5544], ["Ga", 0.8332, 0.9988, 0.5543], ["Ga", 0.6671, 0.1672, 0.5534], ["Ga", 0.8338, 0.4994, 0.5549], ["Ga", 0.0003, 0.8341, 0.5548], ["Ga", 0.0017, 0.336, 0.5548], ["N", 0.0, 0.5, 0.5403], ["N", 0.1667, 0.8333, 0.5403], ["N", 0.0, 0.0, 0.5403], ["N", 0.1667, 0.3333, 0.5403], ["N", 0.3333, 0.6667, 0.5403], ["N", 0.3333, 0.1667, 0.5403], ["N", 0.5, 0.5, 0.5403], ["N", 0.6667, 0.8333, 0.5403], ["N", 0.5, 0.0, 0.5403], ["N", 0.6667, 0.3333, 0.5403], ["N", 0.8333, 0.6667, 0.5403], ["N", 0.8333, 0.1667, 0.5403], ["Ga", 0.0, 0.5, 0.4977], ["Ga", 0.1667, 0.8333, 0.4977], ["Ga", 0.0, 0.0, 0.4977], ["Ga", 0.1667, 0.3333, 0.4977], ["Ga", 0.3333, 0.6667, 0.4977], ["Ga", 0.3333, 0.1667, 0.4977], ["Ga", 0.5, 0.5, 0.4977], ["Ga", 0.6667, 0.8333, 0.4977], ["Ga", 0.5, 0.0, 0.4977], ["Ga", 0.6667, 0.3333, 0.4977], ["Ga", 0.8333, 0.6667, 0.4977], ["Ga", 0.8333, 0.1667, 0.4977], ["N", 0.1667, 0.6667, 0.4838], ["N", 0.3333, 1.0, 0.4838], ["N", 0.1667, 0.1667, 0.4838], ["N", 0.3333, 0.5, 0.4838], ["N", 0.5, 0.8333, 0.4838], ["N", 0.5, 0.3333, 0.4838], ["N", 0.6667, 0.6667, 0.4838], ["N", 0.8333, 1.0, 0.4838], ["N", 0.6667, 0.1667, 0.4838], ["N", 0.8333, 0.5, 0.4838], ["N", 0.0, 0.8333, 0.4838], ["N", 1.0, 0.3333, 0.4838], ["Ga", 0.1667, 0.6667, 0.4412], ["Ga", 0.3333, 1.0, 0.4412], ["Ga", 0.1667, 0.1667, 0.4412], ["Ga", 0.3333, 0.5, 0.4412], ["Ga", 0.5, 0.8333, 0.4412], ["Ga", 0.5, 0.3333, 0.4412], ["Ga", 0.6667, 0.6667, 0.4412], ["Ga", 0.8333, 1.0, 0.4412], ["Ga", 0.6667, 0.1667, 0.4412], ["Ga", 0.8333, 0.5, 0.4412], ["Ga", 0.0, 0.8333, 0.4412], ["Ga", 1.0, 0.3333, 0.4412], ["N", 0.0, 0.5, 0.4272], ["N", 0.1667, 0.8333, 0.4272], ["N", 0.0, 0.0, 0.4272], ["N", 0.1667, 0.3333, 0.4272], ["N", 0.3333, 0.6667, 0.4272], ["N", 0.3333, 0.1667, 0.4272], ["N", 0.5, 0.5, 0.4272], ["N", 0.6667, 0.8333, 0.4272], ["N", 0.5, 0.0, 0.4272], ["N", 0.6667, 0.3333, 0.4272], ["N", 0.8333, 0.6667, 0.4272], ["N", 0.8333, 0.1667, 0.4272], ["Ga", 0.0, 0.5, 0.3846], ["Ga", 0.1667, 0.8333, 0.3846], ["Ga", 0.0, 0.0, 0.3846], ["Ga", 0.1667, 0.3333, 0.3846], ["Ga", 0.3333, 0.6667, 0.3846], ["Ga", 0.3333, 0.1667, 0.3846], ["Ga", 0.5, 0.5, 0.3846], ["Ga", 0.6667, 0.8333, 0.3846], ["Ga", 0.5, 0.0, 0.3846], ["Ga", 0.6667, 0.3333, 0.3846], ["Ga", 0.8333, 0.6667, 0.3846], ["Ga", 0.8333, 0.1667, 0.3846], ["N", 0.1667, 0.6667, 0.3707], ["N", 0.3333, 1.0, 0.3707], ["N", 0.1667, 0.1667, 0.3707], ["N", 0.3333, 0.5, 0.3707], ["N", 0.5, 0.8333, 0.3707], ["N", 0.5, 0.3333, 0.3707], ["N", 0.6667, 0.6667, 0.3707], ["N", 0.8333, 1.0, 0.3707], ["N", 0.6667, 0.1667, 0.3707], ["N", 0.8333, 0.5, 0.3707], ["N", 0.0, 0.8333, 0.3707], ["N", 1.0, 0.3333, 0.3707], ["H", 0.3333, 1.0, 0.3485], ["H", 0.1667, 0.1667, 0.3485], ["H", 0.3333, 0.5, 0.3485], ["H", 0.5, 0.8333, 0.3485], ["H", 0.6667, 0.6667, 0.3485], ["H", 0.6667, 0.1667, 0.3485], ["H", 0.8333, 0.5, 0.3485], ["H", 0.0, 0.8333, 0.3485], ["H", 1.0, 0.3333, 0.3485], ["Ga", 0.0036, 0.5011, 0.0023], ["Ga", 0.1639, 0.8371, 0.9934], ["Ga", 0.9988, 0.0007, 0.0016], ["Ga", 0.1716, 0.3386, 0.9998], ["Ga", 0.3336, 0.6725, 0.0014], ["Ga", 0.3359, 0.1726, 0.9982], ["Ga", 0.4996, 0.5102, 0.0021], ["Ga", 0.6675, 0.8396, 0.0012], ["Ga", 0.5042, 0.0061, 0.0005], ["Ga", 0.6705, 0.337, 0.0034], ["Ga", 0.8238, 0.6555, 0.9972], ["Ga", 0.8383, 0.1723, 0.0025], ["N", 0.1681, 0.6762, 0.0131], ["N", 0.333, 0.0029, 0.0114], ["N", 0.1688, 0.1677, 0.0135], ["N", 0.3329, 0.5065, 0.0153], ["N", 0.5011, 0.8391, 0.0148], ["N", 0.5008, 0.3398, 0.0138], ["N", 0.67, 0.6737, 0.014], ["N", 0.8352, 0.0041, 0.0152], ["N", 0.6697, 0.1687, 0.0154], ["N", 0.8369, 0.5014, 0.0153], ["N", 0.9953, 0.8284, 0.0113], ["N", 0.0051, 0.3339, 0.0155], ["Ga", 0.1673, 0.6694, 0.0558], ["Ga", 0.3321, 0.9996, 0.055], ["Ga", 0.1674, 0.1672, 0.0561], ["Ga", 0.3328, 0.5007, 0.0571], ["Ga", 0.5002, 0.8341, 0.0568], ["Ga", 0.4991, 0.3336, 0.0565], ["Ga", 0.6683, 0.668, 0.0564], ["Ga", 0.8337, 0.0004, 0.0571], ["Ga", 0.6669, 0.1662, 0.0574], ["Ga", 0.8343, 0.501, 0.0571], ["Ga", 0.9996, 0.8312, 0.0549], ["Ga", 0.0012, 0.3333, 0.0572], ["N", 0.0, 0.5, 0.0705], ["N", 0.1667, 0.8333, 0.0705], ["N", 0.0, 0.0, 0.0705], ["N", 0.1667, 0.3333, 0.0705], ["N", 0.3333, 0.6667, 0.0705], ["N", 0.3333, 0.1667, 0.0705], ["N", 0.5, 0.5, 0.0705], ["N", 0.6667, 0.8333, 0.0705], ["N", 0.5, 0.0, 0.0705], ["N", 0.6667, 0.3333, 0.0705], ["N", 0.8333, 0.6667, 0.0705], ["N", 0.8333, 0.1667, 0.0705], ["Ga", 0.0, 0.5, 0.1131], ["Ga", 0.1667, 0.8333, 0.1131], ["Ga", 0.0, 0.0, 0.1131], ["Ga", 0.1667, 0.3333, 0.1131], ["Ga", 0.3333, 0.6667, 0.1131], ["Ga", 0.3333, 0.1667, 0.1131], ["Ga", 0.5, 0.5, 0.1131], ["Ga", 0.6667, 0.8333, 0.1131], ["Ga", 0.5, 0.0, 0.1131], ["Ga", 0.6667, 0.3333, 0.1131], ["Ga", 0.8333, 0.6667, 0.1131], ["Ga", 0.8333, 0.1667, 0.1131], ["N", 0.1667, 0.6667, 0.127], ["N", 0.3333, 1.0, 0.127], ["N", 0.1667, 0.1667, 0.127], ["N", 0.3333, 0.5, 0.127], ["N", 0.5, 0.8333, 0.127], ["N", 0.5, 0.3333, 0.127], ["N", 0.6667, 0.6667, 0.127], ["N", 0.8333, 1.0, 0.127], ["N", 0.6667, 0.1667, 0.127], ["N", 0.8333, 0.5, 0.127], ["N", 0.0, 0.8333, 0.127], ["N", 1.0, 0.3333, 0.127], ["Ga", 0.1667, 0.6667, 0.1696], ["Ga", 0.3333, 1.0, 0.1696], ["Ga", 0.1667, 0.1667, 0.1696], ["Ga", 0.3333, 0.5, 0.1696], ["Ga", 0.5, 0.8333, 0.1696], ["Ga", 0.5, 0.3333, 0.1696], ["Ga", 0.6667, 0.6667, 0.1696], ["Ga", 0.8333, 1.0, 0.1696], ["Ga", 0.6667, 0.1667, 0.1696], ["Ga", 0.8333, 0.5, 0.1696], ["Ga", 0.0, 0.8333, 0.1696], ["Ga", 1.0, 0.3333, 0.1696], ["N", 0.0, 0.5, 0.1835], ["N", 0.1667, 0.8333, 0.1835], ["N", 0.0, 0.0, 0.1835], ["N", 0.1667, 0.3333, 0.1835], ["N", 0.3333, 0.6667, 0.1835], ["N", 0.3333, 0.1667, 0.1835], ["N", 0.5, 0.5, 0.1835], ["N", 0.6667, 0.8333, 0.1835], ["N", 0.5, 0.0, 0.1835], ["N", 0.6667, 0.3333, 0.1835], ["N", 0.8333, 0.6667, 0.1835], ["N", 0.8333, 0.1667, 0.1835], ["Ga", 0.0, 0.5, 0.2262], ["Ga", 0.1667, 0.8333, 0.2262], ["Ga", 0.0, 0.0, 0.2262], ["Ga", 0.1667, 0.3333, 0.2262], ["Ga", 0.3333, 0.6667, 0.2262], ["Ga", 0.3333, 0.1667, 0.2262], ["Ga", 0.5, 0.5, 0.2262], ["Ga", 0.6667, 0.8333, 0.2262], ["Ga", 0.5, 0.0, 0.2262], ["Ga", 0.6667, 0.3333, 0.2262], ["Ga", 0.8333, 0.6667, 0.2262], ["Ga", 0.8333, 0.1667, 0.2262], ["N", 0.1667, 0.6667, 0.2401], ["N", 0.3333, 1.0, 0.2401], ["N", 0.1667, 0.1667, 0.2401], ["N", 0.3333, 0.5, 0.2401], ["N", 0.5, 0.8333, 0.2401], ["N", 0.5, 0.3333, 0.2401], ["N", 0.6667, 0.6667, 0.2401], ["N", 0.8333, 1.0, 0.2401], ["N", 0.6667, 0.1667, 0.2401], ["N", 0.8333, 0.5, 0.2401], ["N", 0.0, 0.8333, 0.2401], ["N", 1.0, 0.3333, 0.2401], ["H", 0.3333, 1.0, 0.2623], ["H", 0.1667, 0.1667, 0.2623], ["H", 0.3333, 0.5, 0.2623], ["H", 0.5, 0.8333, 0.2623], ["H", 0.6667, 0.6667, 0.2623], ["H", 0.6667, 0.1667, 0.2623], ["H", 0.8333, 0.5, 0.2623], ["H", 0.0, 0.8333, 0.2623], ["H", 1.0, 0.3333, 0.2623], ["Al", 0.6887, 0.4034, 0.8201], ["O", 0.114, 0.824, 0.8284], ["O", 0.482, 0.1151, 0.7459], ["Al", 0.0276, 0.9098, 0.9356], ["O", 0.0258, 0.2366, 0.751], ["O", 0.5057, 0.3295, 0.7017], ["N", 0.5888, 0.0483, 0.8045], ["O", 0.4956, 0.9869, 0.648], ["O", 0.8918, 0.1922, 0.8621], ["Hf", 0.8024, 0.0537, 0.732], ["O", 0.6706, 0.8828, 0.962], ["O", 0.0804, 0.6604, 0.7034], ["Hf", 0.415, 0.3052, 0.7958], ["Al", 0.947, 0.8955, 0.8252], ["Hf", 0.6406, 0.6864, 0.8276], ["Al", 0.0419, 0.3109, 0.8382], ["O", 0.9614, 0.5529, 0.9164], ["N", 0.663, 0.3084, 0.6522], ["O", 0.5761, 0.6382, 0.6982], ["Al", 0.6666, 0.3159, 0.8906], ["Al", 0.0265, 0.133, 0.7847], ["Hf", 0.2048, 0.9156, 0.79], ["Hf", 0.7672, 0.7677, 0.6778], ["N", 0.7743, 0.254, 0.9111], ["O", 0.8318, 0.7243, 0.8136], ["O", 0.6443, 0.298, 0.9643], ["Hf", 0.4354, 0.9222, 0.7265], ["O", 0.07, 0.2535, 0.9162], ["O", 0.2075, 0.8428, 0.6504], ["O", 0.6842, 0.4693, 0.908], ["O", 0.5637, 0.4724, 0.8202], ["O", 0.3602, 0.7184, 0.8602], ["N", 0.158, 0.3076, 0.6538], ["Al", 0.1474, 0.9032, 0.8641], ["O", 0.3242, 0.0244, 0.8722], ["O", 0.9182, 0.1597, 0.6989], ["N", 0.0089, 0.7706, 0.7623], ["Hf", 0.377, 0.5552, 0.9312], ["O", 0.0672, 0.0049, 0.7992], ["Al", 0.5388, 0.8853, 0.6722], ["O", 0.3132, 0.812, 0.8055], ["N", 0.8697, 0.7788, 0.9183], ["O", 0.9516, 0.9874, 0.6532], ["O", 0.5333, 0.0191, 0.9592], ["O", 0.0164, 0.5594, 0.6534], ["O", 0.842, 0.8754, 0.7147], ["O", 0.2606, 0.8227, 0.7507], ["Al", 0.8828, 0.8282, 0.7492], ["O", 0.5217, 0.736, 0.8063], ["Hf", 0.1958, 0.6841, 0.8409], ["Al", 0.9893, 0.157, 0.6654], ["O", 0.7996, 0.9223, 0.8267], ["Al", 0.4783, 0.8365, 0.8847], ["N", 0.6357, 0.015, 0.7009], ["Hf", 0.1732, 0.7103, 0.9212], ["N", 0.1579, 0.0658, 0.9133], ["O", 0.195, 0.5387, 0.9159], ["O", 0.4782, 0.4531, 0.6496], ["Hf", 0.4859, 0.0902, 0.841], ["O", 0.8313, 0.1702, 0.9606], ["O", 0.3657, 0.0318, 0.6982], ["N", 0.6355, 0.2857, 0.8514], ["Hf", 0.3227, 0.4775, 0.6697], ["Hf", 0.9913, 0.3827, 0.9281], ["O", 0.8782, 0.9768, 0.7644], ["O", 0.3777, 0.381, 0.9169], ["Al", 0.4864, 0.8592, 0.7923], ["O", 0.3482, 0.1975, 0.9572], ["O", 0.8322, 0.6834, 0.6493], ["Al", 0.2183, 0.2406, 0.9343], ["Hf", 0.3359, 0.0388, 0.9196], ["Al", 0.5133, 0.3201, 0.6631], ["Al", 0.0898, 0.6735, 0.7432], ["N", 0.5323, 0.7432, 0.9135], ["N", 0.1525, 0.8512, 0.951], ["O", 0.5003, 0.5257, 0.9621], ["O", 0.3615, 0.6974, 0.9615], ["O", 0.2095, 0.3559, 0.9611], ["N", 0.9428, 0.2269, 0.8044], ["Hf", 0.5466, 0.3892, 0.9416], ["Al", 0.8643, 0.6378, 0.7849], ["O", 0.6063, 0.31, 0.7871], ["O", 0.2894, 0.6226, 0.6496], ["O", 0.0205, 0.476, 0.9644], ["O", 0.976, 0.005, 0.9612], ["O", 0.2826, 0.4574, 0.7104], ["Hf", 0.759, 0.0723, 0.8272], ["Al", 0.9487, 0.3324, 0.7695], ["O", 0.6351, 0.8196, 0.6525], ["O", 0.6699, 0.7164, 0.868], ["O", 0.0131, 0.9413, 0.8609], ["O", 0.8517, 0.5009, 0.8049], ["Al", 0.7256, 0.7976, 0.9021], ["N", 0.3553, 0.1053, 0.8072], ["Al", 0.9106, 0.5447, 0.6862], ["O", 0.7633, 0.5683, 0.9613], ["Al", 0.6135, 0.1656, 0.7733], ["O", 0.1343, 0.7513, 0.8799], ["O", 0.7367, 0.6471, 0.7585], ["O", 0.4472, 0.3951, 0.7538], ["Al", 0.5013, 0.85, 0.9429], ["O", 0.5165, 0.212, 0.914], ["O", 0.7745, 0.2044, 0.7555], ["Al", 0.3958, 0.1708, 0.7211], ["Hf", 0.6138, 0.5255, 0.7251], ["Hf", 0.2336, 0.3181, 0.7418], ["O", 0.3699, 0.7902, 0.6903], ["O", 0.0369, 0.5079, 0.7587], ["Al", 0.7555, 0.1068, 0.8887], ["O", 0.1406, 0.2436, 0.8534], ["N", 0.8168, 0.9979, 0.9064], ["O", 0.3625, 0.1603, 0.6488], ["O", 0.7917, 0.5973, 0.7012], ["Al", 0.3507, 0.0035, 0.6615], ["Al", 0.6779, 0.181, 0.9456], ["Al", 0.8311, 0.0133, 0.946], ["O", 0.0951, 0.4854, 0.8395], ["Al", 0.838, 0.6065, 0.9254], ["O", 0.8532, 0.1788, 0.6471], ["Al", 0.191, 0.6929, 0.6712], ["Hf", 0.7464, 0.2136, 0.6783], ["N", 0.6034, 0.0044, 0.8649], ["Hf", 0.0308, 0.1109, 0.884], ["O", 0.8472, 0.3787, 0.7008], ["O", 0.2341, 0.1538, 0.7286], ["O", 0.221, 0.2757, 0.7859], ["O", 0.5534, 0.8983, 0.7557], ["N", 0.3803, 0.8739, 0.9145]]}, "definitions": "The barrier for holes is the channel's valence edge less the insulator's, and that for electrons is the insulator's conduction edge less the channel's. By our own rule, the glass's valence edge passes over one filled level for every 20 anions, which in oxides usually puts it 0.2 to 0.7 eV under the highest, and with nitrogen can put it further. Its conduction edge passes over up to as many empty levels that are spread over fewer than ten atoms.", "run_times": ["r²SCAN and HSE06 on the channel's crystal (4 atoms): 11 s on 16 vCPUs (Intel Xeon).", "melt, quench and vibrations of the glass with PET-MAD, 6 runs (115 atoms): 997 to 3,422 s each on 4 vCPUs (AMD EPYC, Intel Xeon).", "r²SCAN relaxation of the glass in the DFT code, 6 runs (115 atoms): 173 to 514 s each on 16 vCPUs (AMD EPYC, Intel Xeon).", "levels of the glass in the DFT code, once with HSE06 and twice with dielectric-dependent PBE0, 6 runs (115 atoms): 279 to 672 s each on 16 vCPUs (AMD EPYC, Intel Xeon).", "melt and quench of the insulator on the channel with PET-MAD, 10 runs (296 atoms): 812 to 3,243 s each on 16 vCPUs (AMD EPYC, Intel Xeon).", "r²SCAN relaxation of the stack in the DFT code, 10 runs (386 atoms): 370 to 688 s each on 16 vCPUs (AMD EPYC, Intel Xeon)."]}